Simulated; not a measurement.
{"formula": "C28H16Cu2FeN12", "space_group": "P-1", "property": "electric field gradients and quadrupole couplings", "method": {"name": "r²SCAN+rVV10", "program": "dft", "known_error": "In our tests on 74 crystals, 83 quadrupole couplings of various elements lay typically 10% from the measured ones, and within 25% four times in five, though small ones can be far off."}, "notes": ["The gradients are for atoms at rest. Vzz is the tensor's principal value of largest size. A coupling is the size of eQVzz/h, for the isotope's tabulated quadrupole moment Q (Stone, IAEA, INDC(NDS)-0833, 2021). A site's number counts its element's sites in the structure's order.", "Our tests had no ²H, and no ¹⁴N in a molecule. Where water or a CH₃, NH₃ or NH₄ group turns, a measured coupling is an average, and can be far smaller.", "The remaining notes are on the crystal's structure and ground state.", "The gap in r²SCAN+rVV10 is typically 20 to 30% too narrow, by our tests."], "caution": "Some of these results are doubtful; see the notes after them.", "values": {"sites": {"Fe": {"Vzz_1e21_V_per_m2": 3.06, "asymmetry": 0.87}, "Cu": {"Vzz_1e21_V_per_m2": 9.8, "asymmetry": 0.67, "Vzz_axis": "at 87° to its shortest bond (to C)", "isotope": "63Cu", "quadrupole_coupling_size_MHz": 52.1, "highest_NQR_line_MHz": 28.0}, "C1": {"Vzz_1e21_V_per_m2": 2.96, "asymmetry": 0.78}, "C2": {"Vzz_1e21_V_per_m2": 3.14, "asymmetry": 0.01}, "C3": {"Vzz_1e21_V_per_m2": -1.97, "asymmetry": 0.15}, "C4": {"Vzz_1e21_V_per_m2": 3.88, "asymmetry": 0.26}, "C5": {"Vzz_1e21_V_per_m2": -3.53, "asymmetry": 0.04}, "C6": {"Vzz_1e21_V_per_m2": 3.51, "asymmetry": 0.82}, "C7": {"Vzz_1e21_V_per_m2": -2.0, "asymmetry": 0.21}, "C8": {"Vzz_1e21_V_per_m2": 3.8, "asymmetry": 0.29}, "C9": {"Vzz_1e21_V_per_m2": -3.6, "asymmetry": 0.01}, "C10": {"Vzz_1e21_V_per_m2": -5.77, "asymmetry": 0.03}, "C11": {"Vzz_1e21_V_per_m2": -5.31, "asymmetry": 0.02}, "C12": {"Vzz_1e21_V_per_m2": 3.47, "asymmetry": 0.9}, "C13": {"Vzz_1e21_V_per_m2": 3.01, "asymmetry": 0.72}, "C14": {"Vzz_1e21_V_per_m2": 3.0, "asymmetry": 0.01}, "N1": {"Vzz_1e21_V_per_m2": -5.94, "asymmetry": 0.19, "isotope": "14N", "quadrupole_coupling_size_MHz": 2.94, "highest_NQR_line_MHz": 2.34}, "N2": {"Vzz_1e21_V_per_m2": -5.04, "asymmetry": 0.04, "isotope": "14N", "quadrupole_coupling_size_MHz": 2.49, "highest_NQR_line_MHz": 1.9}, "N3": {"Vzz_1e21_V_per_m2": -5.23, "asymmetry": 0.22, "isotope": "14N", "quadrupole_coupling_size_MHz": 2.59, "highest_NQR_line_MHz": 2.08}, "N4": {"Vzz_1e21_V_per_m2": -8.16, "asymmetry": 0.12, "isotope": "14N", "quadrupole_coupling_size_MHz": 4.03, "highest_NQR_line_MHz": 3.15}, "N5": {"Vzz_1e21_V_per_m2": -7.85, "asymmetry": 0.1, "isotope": "14N", "quadrupole_coupling_size_MHz": 3.88, "highest_NQR_line_MHz": 3.01}, "N6": {"Vzz_1e21_V_per_m2": -7.14, "asymmetry": 0.23, "isotope": "14N", "quadrupole_coupling_size_MHz": 3.53, "highest_NQR_line_MHz": 2.85}, "H1": {"Vzz_1e21_V_per_m2": 2.81, "asymmetry": 0.06, "isotope": "2H", "quadrupole_coupling_size_MHz": 0.194, "highest_NQR_line_MHz": 0.149}, "H2": {"Vzz_1e21_V_per_m2": 2.82, "asymmetry": 0.05, "isotope": "2H", "quadrupole_coupling_size_MHz": 0.195, "highest_NQR_line_MHz": 0.149}, "H3": {"Vzz_1e21_V_per_m2": 2.84, "asymmetry": 0.09, "isotope": "2H", "quadrupole_coupling_size_MHz": 0.196, "highest_NQR_line_MHz": 0.152}, "H4": {"Vzz_1e21_V_per_m2": 2.72, "asymmetry": 0.07, "isotope": "2H", "quadrupole_coupling_size_MHz": 0.188, "highest_NQR_line_MHz": 0.144}, "H5": {"Vzz_1e21_V_per_m2": 2.76, "asymmetry": 0.05, "isotope": "2H", "quadrupole_coupling_size_MHz": 0.191, "highest_NQR_line_MHz": 0.146}, "H6": {"Vzz_1e21_V_per_m2": 2.78, "asymmetry": 0.07, "isotope": "2H", "quadrupole_coupling_size_MHz": 0.192, "highest_NQR_line_MHz": 0.148}, "H7": {"Vzz_1e21_V_per_m2": 2.93, "asymmetry": 0.05, "isotope": "2H", "quadrupole_coupling_size_MHz": 0.202, "highest_NQR_line_MHz": 0.154}, "H8": {"Vzz_1e21_V_per_m2": 2.74, "asymmetry": 0.07, "isotope": "2H", "quadrupole_coupling_size_MHz": 0.189, "highest_NQR_line_MHz": 0.145}}}, "structure": {"cell": {"a": 6.69, "b": 7.605, "c": 13.37, "alpha": 75.41, "beta": 84.65, "gamma": 80.38}, "sites": [["Fe", "1a", 0, 0, 0], ["Cu", "2i", 0.4348, 0.398, 0.082], ["C", "2i", 0.0087, 0.8386, 0.2177], ["C", "2i", 0.0361, 0.6034, 0.7638], ["C", "2i", 0.0604, 0.2433, 0.6825], ["C", "2i", 0.0617, 0.7098, 0.6646], ["C", "2i", 0.0892, 0.6588, 0.3881], ["C", "2i", 0.1902, 0.5702, 0.8314], ["C", "2i", 0.2449, 0.7796, 0.6368], ["C", "2i", 0.2688, 0.242, 0.6592], ["C", "2i", 0.2742, 0.8943, 0.5364], ["C", "2i", 0.275, 0.2205, 0.0748], ["C", "2i", 0.3149, 0.651, 0.0364], ["C", "2i", 0.3172, 0.0879, 0.8375], ["C", "2i", 0.3939, 0.7401, 0.7091], ["C", "2i", 0.3969, 0.1599, 0.7389], ["N", "2i", 0.1166, 0.0879, 0.8591], ["N", "2i", 0.1721, 0.1294, 0.0511], ["N", "2i", 0.1988, 0.7872, 0.0223], ["N", "2i", 0.2175, 0.5731, 0.4399], ["N", "2i", 0.2918, 0.9892, 0.4547], ["N", "2i", 0.3662, 0.6381, 0.8052], ["H", "2i", 0.0557, 0.259, 0.3902], ["H", "2i", 0.1034, 0.4526, 0.2094], ["H", "2i", 0.1686, 0.8395, 0.1974], ["H", "2i", 0.1736, 0.4882, 0.9099], ["H", "2i", 0.3256, 0.3065, 0.5825], ["H", "2i", 0.4137, 0.0283, 0.9017], ["H", "2i", 0.4405, 0.8478, 0.2754], ["H", "2i", 0.4641, 0.2055, 0.3108]], "relaxed_in": "r²SCAN+rVV10", "starting_structure": "a measured one from the Crystallography Open Database"}, "ground_state": {"method": "r²SCAN+rVV10", "program": "dft", "energy_above_hull_meV_per_atom": 283, "magnetic_order": "none"}, "notes_on_the_results": {"notes": ["By Löwdin's projections, Cu's d orbitals hold 9.64 electrons, and dxy + dx²−y² − (dxz + dyz)/2 − dz² is −0.04, with z along the axis of Vzz. These counts move charge from anions to cations, so they compare only between sites with like neighbours, and to about 0.03 electron. A positive imbalance makes Vzz more positive, but uneven p orbitals, which aren't counted, often outweigh it.", "Where the asymmetry is near 1, Vzz's sign and axis say little.", "The remaining notes are on the crystal's structure and ground state.", "Its volume ends 6% smaller than in the measured structure from which it began. The calculation leaves out thermal and zero-point expansion."]}, "run_times": {"this_property": ["r²SCAN+rVV10 single point with electric field gradients (59 atoms, 80 k-points): 44 s on 16 vCPUs (AMD EPYC).", "r²SCAN+rVV10 single point (59 atoms, 80 k-points): 71 s on 16 vCPUs (AMD EPYC).", "Together these used 31 vCPU-minutes."]}}